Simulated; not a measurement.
{"formula": "GdFeO3", "space_group": "Pnma", "property": "how the gap and the moments change with volume and pressure", "method": {"name": "a calculation under pressure, starting from the crystal as relaxed in vdW-DF2", "program": "VASP 6.6.1", "run_in": "vdW-DF2", "as_run": ["VASP calculated the response to pressure, in vdW-DF2."], "in_general": "The crystal is held at 2% less and more volume, or 1% if its gap is narrow, with its shape and atoms relaxed, in the ground state's own method and magnetic order. The gap is that method's own, and not a hybrid's. No slope counts where the two sides differ widely, as when another band edge or spin state takes over. Our DFT code, VASP or ABINIT gives each cell's forces, stress, moments and levels. Our own scripts choose the cells, relax their atoms outside our DFT code, correct VASP's stress for its cutoff and take differences."}, "structure": {"cell": {"a": 6.187, "b": 7.472, "c": 5.396}, "sites": [["Gd", "4c", 0.0903, 0.25, 0.4852], ["Fe", "4a", 0, 0, 0], ["O", "4c", 0.4536, 0.25, 0.615], ["O", "8d", 0.1597, 0.5496, 0.7103]], "relaxed_in": "vdW-DF2", "starting_structure": "a measured one from the Crystallography Open Database"}, "values": {"gap's_slope_with_the_logarithm_of_the_volume_in_eV": 0.61, "gap's_slope_with_pressure_in_meV_per_GPa": -5.8, "least_direct_gap's_slope_with_the_logarithm_of_the_volume_in_eV": 0.52, "growth_of_the_moments_for_1%_more_volume_in_%": 0.09, "bulk_modulus_under_hydrostatic_pressure_in_GPa": 105}, "notes_on_the_results": {"notes": ["VASP calculated the response to pressure, in vdW-DF2.", "Under pressure: with 1% less and more volume (steps of 0.01 in ln V), and the shape and atoms relaxed, in the same magnetic order, the pressure changes by +1.08 and −1.01 GPa, which is a bulk modulus of 105 GPa. Each 1% of volume changes a by 0.63%, b by 0.07% and c by 0.30%.", "The vdW-DF2 gap changes by −7 meV when squeezed and by +6 meV when stretched, so dE/d ln V is 0.61 eV and dE/dP is −5.8 meV per GPa.", "The least direct gap changes by −6 meV when squeezed and by +5 meV when stretched, so its dE/d ln V is 0.52 eV and its dE/dP is −4.9 meV per GPa.", "The integral of the spin density's size, which is 1.99 μB per atom, changes by −0.09% when squeezed and by +0.08% when stretched, so d ln m/d ln V is 0.09."]}, "run_times": {"this_calculation": ["The learned potential PET-OMat, finite-difference Hessian to precondition DFT's relaxation, 6 runs (20 atoms): 9 to 10 s each on 4 vCPUs, summing to 58 s.", "VASP, vdW-DF2 relaxation in a fixed cell, 6 runs (20 atoms, 160 k-points, spin-polarised): from 51 min (3 steps) to 81 min (7 steps) on 32 vCPUs, summing to 6.5 h.", "VASP, vdW-DF2 single point with band energies, 3 runs (20 atoms, 160 k-points, bands at 61 k-points, spin-polarised): 54 to 63 min each on 32 vCPUs, summing to 2.9 h.", "Together these used 301 vCPU-hours."]}}